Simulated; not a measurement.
{"formula": "CaMnO3", "space_group": "I4/mcm", "property": "refractive index and optical absorption", "method": {"name": "r²SCAN+U by independent particles, moved to HSE06's gap, without excitons, local fields, phonons or spin–orbit coupling", "program": "dft", "known_error": "We have no test on magnets, and in our tests on 54 other crystals with direct gaps over 1.2 eV, it missed the refractive index measured below the gap by 3% on average."}, "notes": ["In a magnet one shift for all transitions is crude, and those within an ion's own shell, which colour many such crystals, are missing. Its magnetic order, with its orbitals, has less symmetry than the given structure, and so adds to any difference between polarisations. Domains, or warmth, would average that part out.", "The onsets share the error of HSE06's gap. In our tests on 44 magnetic insulators of 3d metals, HSE06 missed the measured gap, mostly an edge of absorption, by 0.7 eV on average, and was usually too wide.", "The remaining notes are on the crystal's structure and ground state.", "In our tests on oxides, the gap in r²SCAN with a U missed measured ones by 0.5 eV on average, and was about as often too wide as too narrow.", "r²SCAN+U can choose the wrong magnetic order, or give one to a crystal that really has none."], "caution": "Some of these results are doubtful; see the notes after them.", "structure": {"cell": {"a": 5.216, "c": 7.57}, "sites": [["Ca", "4b", 0, 0.5, 0.25], ["Mn", "4c", 0, 0, 0], ["O", "4a", 0, 0, 0.25], ["O", "8h", 0.1959, 0.6959, 0]], "relaxed_in": "r²SCAN+U (U = 1.7 eV on Mn)", "starting_structure": "a calculated one from the Open Quantum Materials Database"}, "values": {"refractive_index_at_long_wavelengths": 2.6, "electronic_permittivity": 6.76, "refractive_index_at_589_nm": 2.96, "refractive_index_at_589_nm_by_polarisation": {"across c": 3.01, "along c": 2.88}, "birefringence_at_long_wavelengths": 0.109, "birefringence_at_589_nm": 0.245, "abbe_number": null, "onset_of_direct_absorption_at_1_per_μm_eV": 2.47, "onset_above_band_gap_eV": 0.38, "onset_of_direct_absorption_at_10_per_μm_eV": 2.64, "direct_absorption_at_589_nm_per_μm": 0, "efficiency_of_an_ideal_solar_cell_0.5_μm_thick_by_direct_absorption_percent": 11.3}, "ground_state": {"method": "r²SCAN+U", "program": "dft", "energy_above_hull_meV_per_atom": 27, "magnetic_order": "antiferromagnetic"}, "notes_on_the_results": {"notes": ["Every transition is moved up by 0.99 eV, which makes the least direct gap 2.14 eV, as in HSE06. The band gap in HSE06 is 2.09 eV, and without phonons nothing is absorbed between the two.", "The transition across r²SCAN+U's least direct gap is forbidden or nearly so: its Kane energy 2|p|²/m is under 0.01 eV. The first transition at that point whose mean Kane energy is 1 eV or more lies 0.85 eV higher.", "Direct absorption that is under 1 per μm, but can still matter in a thick piece, begins at the least direct gap of 2.14 eV.", "Some polarisation reaches 1 per μm at 2.46 eV, and at 2.54 eV all of them do, a spread of 0.08 eV.", "Up to 9 eV, the mean ε₂, smoothed by 0.1 eV, has peaks of 7.9 at 3.1 eV, 8.0 at 4.9 eV and 5.5 at 6.5 eV.", "The mean index rises by 0.6828 from 656 to 486 nm, for an Abbe number of 2.9, which doesn't count, since the crystal absorbs at or near those wavelengths.", "Sunlight (AM1.5G) offers 12.6 mA/cm² above the band gap of 2.09 eV, of which a film 500 nm thick on a mirror, with no reflection at its front, absorbs 6.9. With only the radiative loss of a perfect absorber with that gap, a film's efficiency would be 11.3%.", "The order of its spins splits polarisations that the given structure makes alike, so the spread of the onsets is unsure, and the birefringence may owe something to that order.", "The remaining notes are on the crystal's structure and ground state.", "Another structure of this formula, one from the Materials Project in space group Pnma, lies 15 meV per atom below the crystal."]}, "run_times": {"this_property": ["HSE06 single point (20 atoms, 32 k-points, spin-polarised): 20 s on 16 vCPUs (AMD EPYC).", "r²SCAN+U single point with independent-particle optics (20 atoms, 192 k-points, 48-point k-mesh for the optics, 176 bands, k·p interpolation between the k-points, spin-polarised): 66 s on 16 vCPUs (AMD EPYC).", "r²SCAN+U single point with independent-particle optics (20 atoms, 192 k-points, 1 k-point for the optics, 65 empty bands, spin-polarised): 24 s on 16 vCPUs (AMD EPYC).", "Together these used 29 vCPU-minutes."]}}